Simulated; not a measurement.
{"formula": "CaYRh2Ga", "space_group": "Imm2", "property": "electric field gradients and quadrupole couplings", "method": {"name": "r²SCAN", "program": "dft", "known_error": "In our tests on 74 crystals, 83 quadrupole couplings of various elements lay typically 10% from the measured ones, and within 25% four times in five, though small ones can be far off."}, "notes": ["The gradients are for atoms at rest. Vzz is the tensor's principal value of largest size. A coupling is the size of eQVzz/h, for the isotope's tabulated quadrupole moment Q (Stone, IAEA, INDC(NDS)-0833, 2021)."], "caution": "Some of these results are doubtful; see the notes after them.", "structure": {"cell": {"a": 4.026, "b": 5.831, "c": 8.553}, "sites": [["Ca", "2a", 0, 0, 0], ["Y", "2a", 0, 0, 0.3978], ["Rh", "4d", 0, 0.2568, 0.7052], ["Ga", "2b", 0, 0.5, 0.2007]], "relaxed_in": "r²SCAN", "starting_structure": "a calculated one from the Open Quantum Materials Database"}, "values": {"sites": {"Ca": {"Vzz_1e21_V_per_m2": -2.58, "asymmetry": 0.22, "isotope": "43Ca", "quadrupole_coupling_size_MHz": 2.54, "highest_NQR_line_MHz": 0.542}, "Y": {"Vzz_1e21_V_per_m2": -5.94, "asymmetry": 0.8}, "Rh": {"Vzz_1e21_V_per_m2": -13.7, "asymmetry": 0.61}, "Ga": {"Vzz_1e21_V_per_m2": 12.5, "asymmetry": 0.39, "Vzz_axis": "along c", "isotope": "69Ga", "quadrupole_coupling_size_MHz": 51.5, "highest_NQR_line_MHz": 26.4}}}, "ground_state": {"method": "r²SCAN", "program": "dft", "energy_above_hull_meV_per_atom": 16, "magnetic_order": "none"}, "notes_on_the_results": {"notes": ["By Löwdin's projections, Ga's p orbital along the axis of Vzz holds 0.70 electrons, and the two across it 0.81 each on average. These counts move charge from anions to cations, so they compare only between sites with like neighbours, and to about 0.03 electron. In our tests an imbalance of under 0.2 electron followed the gradient poorly.", "At Ca, Y and Rh, a coarser mesh of k-points may change the gradient by up to a quarter, or by 0.04 × 10²¹ V/m² where it is small."]}, "run_times": {"this_property": ["r²SCAN single point with electric field gradients (5 atoms, 4,000 k-points): 27 s on 16 vCPUs (AMD EPYC).", "r²SCAN single point with electric field gradients (5 atoms, 1,944 k-points): 38 s on 4 vCPUs (AMD EPYC).", "r²SCAN single point (5 atoms, 864 k-points): 29 s on 4 vCPUs (AMD EPYC).", "Together these used 12 vCPU-minutes."]}}